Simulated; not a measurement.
{"formula": "IrVO5", "space_group": "C2/c", "property": "plasma frequency and Fermi velocity", "method": {"name": "r²SCAN", "program": "The DFT code and BoltzTraP2 26.3.1", "known_error": "In our tests on 28 metals, its plasma frequencies missed the measured ones by 13% in the median and were mostly too high, most of all in the magnets Fe and FeSn, at 1.7 and 2.6 times the measured."}, "notes": ["BoltzTraP2 interpolated the bands from 12863 irreducible k-points. The sums over the Fermi surface are at 300 K, without spin–orbit coupling. The plasma frequency is Drude's, unscreened. All electrons are taken to have one mean free path λ, which isn't calculated. Correlations that make electrons heavier are left out.", "These are the figures of the magnetic order that is given, and can change much with that order.", "The remaining notes are on the crystal's structure and ground state.", "Without a U, r²SCAN can turn an insulating oxide or halide with moments into a metal.", "r²SCAN can give a metal moments that are too large, or that the real one lacks, and can choose the wrong order."], "caution": "Some of these results are doubtful; see the notes after them.", "structure": {"cell": {"a": 7.637, "b": 7.628, "c": 7.215, "beta": 119.27}, "sites": [["Ir", "4a", 0, 0, 0], ["V", "4e", 0, 0.3844, 0.25], ["O", "4e", 0, 0.9535, 0.25], ["O", "8f", 0.0161, 0.2506, 0.4469], ["O", "8f", 0.2065, 0.4809, 0.844]], "relaxed_in": "r²SCAN", "starting_structure": "a calculated one from the Alexandria database"}, "values": {"plasma_frequency_eV": 0.61, "rms_fermi_velocity_1e5_m_per_s": 1.69, "resistivity_times_mean_free_path_1e-16_ohm_m2": 272, "lowest_plasma_frequency_eV": 0.26, "highest_plasma_frequency_eV": 1.0, "resistivity_times_mean_free_path_along_best_axis_1e-16_ohm_m2": 117, "resistivity_times_mean_free_path_along_worst_axis_1e-16_ohm_m2": 876}, "ground_state": {"method": "r²SCAN", "program": "dft", "energy_above_hull_meV_per_atom": 64, "magnetic_order": "antiferromagnetic"}, "notes_on_the_results": {"notes": ["The plasma frequency is 1.00 eV along c, 0.26 normal to the bc plane and 0.26 along b, with a root mean square of 0.61.", "The resistivity times λ is 117 × 10⁻¹⁶ Ω m² at 2° from c, 769 at 2° from the normal to the bc plane and 876 along b, with a harmonic mean of 272.", "In this method it has few carriers, whose number rests on a slight overlap of the bands, so these figures are only rough.", "The remaining notes are on the crystal's structure and ground state.", "Spin–orbit coupling takes the ground state's density of states at the Fermi level from 0.11 to 0.15 per eV per atom.", "The moments vanish in a run with spin–orbit coupling, so the magnetic order that is given may exist only without it."]}, "run_times": {"this_property": ["r²SCAN single point with band energies, 31 runs (14 atoms, 512 k-points, spin-polarised): from 39 s (bands at 320 k-points) to 67 s (bands at 757 k-points) on 16 vCPUs, summing to 28 min.", "BoltzTraP2, band interpolation and Boltzmann transport, 3 runs (14 atoms, 10 bands): from 6 s (194 irreducible k-points) to 14 s (1,540 irreducible k-points) on 4 vCPUs (AMD EPYC), summing to 26 s.", "BoltzTraP2, band interpolation and Boltzmann transport, 2 runs (14 atoms, 10 bands): 53 s (4,612 irreducible k-points) and 9.4 min (12,863 irreducible k-points) on 32 vCPUs (AMD EPYC).", "Together these used 13 vCPU-hours."]}}